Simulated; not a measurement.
{"formula": "Rb2NaPaS4", "space_group": "P2/m", "property": "electric field gradients and quadrupole couplings", "method": {"name": "r²SCAN+rVV10", "program": "dft", "known_error": "In our tests on 74 crystals, 83 quadrupole couplings of various elements lay typically 10% from the measured ones, and within 25% four times in five, though small ones can be far off."}, "notes": ["The gradients are for atoms at rest. Vzz is the tensor's principal value of largest size. A coupling is the size of eQVzz/h, for the isotope's tabulated quadrupole moment Q (Stone, IAEA, INDC(NDS)-0833, 2021). A site's number counts its element's sites in the structure's order. The gradients are calculated with harder PAW data than usual, which can change the gradients at elements other than Pa by about a tenth.", "Spin–orbit coupling is left out, which can move the gradients at and beside Pa. In our tests it moved some heavy elements' by next to nothing, and Bi's in Bi₂Se₃ by over half.", "The remaining notes are on the crystal's structure and ground state.", "Few compounds of Pa have been made, so a missing competing phase is likelier than usual.", "The gap in r²SCAN+rVV10 is typically 20 to 30% too narrow, by our tests.", "With spin–orbit coupling a gap in r²SCAN+rVV10 is usually too narrow, so it needn't be nearer the real one than the gap without."], "caution": "Some of these results are doubtful; see the notes after them.", "values": {"sites": {"Rb1": {"Vzz_1e21_V_per_m2": -5.33, "asymmetry": 0.23, "isotope": "87Rb", "quadrupole_coupling_size_MHz": 17.2, "highest_NQR_line_MHz": 8.68}, "Rb2": {"Vzz_1e21_V_per_m2": -7.8, "asymmetry": 0.41, "isotope": "87Rb", "quadrupole_coupling_size_MHz": 25.2, "highest_NQR_line_MHz": 12.9}, "Na": {"Vzz_1e21_V_per_m2": 0.39, "asymmetry": 0.87, "isotope": "23Na", "quadrupole_coupling_size_MHz": 0.991, "highest_NQR_line_MHz": 0.555}, "Pa": {"Vzz_1e21_V_per_m2": 29.0, "asymmetry": 0.78, "Vzz_axis": "at 89° to its shortest bond (to S)"}, "S1": {"Vzz_1e21_V_per_m2": 1.09, "asymmetry": 0.12, "isotope": "33S", "quadrupole_coupling_size_MHz": 1.83, "highest_NQR_line_MHz": 0.915}, "S2": {"Vzz_1e21_V_per_m2": -3.08, "asymmetry": 0.06, "isotope": "33S", "quadrupole_coupling_size_MHz": 5.18, "highest_NQR_line_MHz": 2.59}}}, "structure": {"cell": {"a": 7.056, "b": 4.163, "c": 7.88, "beta": 107.2}, "sites": [["Rb", "1a", 0, 0, 0], ["Rb", "1e", 0.5, 0.5, 0], ["Na", "1f", 0, 0.5, 0.5], ["Pa", "1g", 0.5, 0, 0.5], ["S", "2m", 0.2666, 0, 0.6941], ["S", "2n", 0.2883, 0.5, 0.309]], "relaxed_in": "r²SCAN+rVV10", "starting_structure": "a calculated one from the Alexandria database"}, "ground_state": {"method": "r²SCAN+rVV10", "program": "dft", "energy_above_hull_meV_per_atom": 20, "magnetic_order": "none"}, "notes_on_the_results": {"notes": ["Where the asymmetry is near 1, Vzz's sign and axis say little."]}, "run_times": {"this_property": ["r²SCAN+rVV10 single point with electric field gradients (8 atoms, 168 k-points, 800 eV cutoff): 90 s on 4 vCPUs (Intel Xeon)."]}}